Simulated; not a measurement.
{"formula": "Pt", "space_group": "Fm-3m", "property": "relaxed structure and ground state", "method": {"name": "r²SCAN+D4", "program": "dft", "in_general": "The crystal is relaxed with density functional theory in a plane-wave PAW code, using r²SCAN+D4, with spin. That is r²SCAN, a meta-GGA functional, with the D4 correction for dispersion forces. DFT starts from a learned potential's guess (PET-MAD or PET-OMat) where that lies near the starting structure, and from the starting structure too where the guess goes far. A few collinear magnetic orders are tried wherever a moment survives, and the relaxation keeps the starting symmetry unless such an order lowers it. All this is at 0 K, for perfectly ordered crystals, without zero-point energy, spin–orbit coupling or a Hubbard U. D4 adds an attraction between pairs of atoms, whose strength goes by their elements, their numbers of neighbours and their estimated charges, and a term for triples. For many elements the pairs' strength can change abruptly with the number of neighbours, which put steps of up to 40 meV per atom in the energies of their measured crystals as we scaled the cells. Such steps turned up with Be, Na, Mg, K, Ca, Cr, Mn, Fe, Co, Ni, Rb, Sr, Tc, Ru, Pd, In, Sn, Cs, Ba, Eu, Re, Os, Tl and Pb, though seldom with some of them. Smaller ones, of up to about 7 meV per atom, also turned up with some of the other elements, most often Mo and W."}, "structure": {"cell": {"a": 3.93}, "sites": [["Pt", "4a", 0, 0, 0]], "relaxed_in": "r²SCAN+D4", "starting_structure": "a measured one from the Crystallography Open Database", "before_relaxation": {"space_group": "Fm-3m", "cell": {"a": 3.922}, "sites": [["Pt", "4a", 0, 0, 0]]}}, "values": {"volume_Å3_per_atom": 15.17, "density_g_per_cm3": 21.35, "formation_energy_eV_per_atom": 0.0, "band_gap_eV": 0.0, "magnetic_order": "none"}, "measured": ["Measured at an unlisted temperature: a = 3.922 Å (Ochi et al., Inorganic Chemistry, 2013; COD 4334349). The relaxed volume is 0.6% larger."], "notes_on_the_results": {"notes": ["Relaxed Pt: space group Fm-3m, 1 atom in the primitive cell, 15.17 Å³ per atom, 21.35 g/cm³", "Neighbours: Pt has 12 Pt at 2.78 Å [cuboctahedron].", "Formation energy: 0.000 eV per atom, from fcc Pt (space group Fm-3m).", "Magnetism: no moments. No lower state came from starting with parallel or opposed spins.", "Band gap (r²SCAN+D4): none, so it is a metal. The density of states at the Fermi level, averaged over about 0.1 eV, is 1.88 per eV per atom."]}, "run_times": {"this_calculation": ["r²SCAN+D4 single point, 6 runs: from 1 s (1 atom, 15×15×15 k-mesh, light settings) to 10 s (2 atoms, 1,728 k-points, spin-polarised, light settings) on 4 vCPUs (AMD EPYC), summing to 25 s.", "r²SCAN+D4 relaxation, 2 runs (1 atom): 6 s (24×24×24 k-mesh, 4 steps) and 8 s (18×18×18 k-mesh, 5 steps) on 4 vCPUs.", "r²SCAN+D4 single point with band energies (1 atom, 14×14×14 k-mesh, bands at 413 k-points): 3 s on 4 vCPUs (Intel Xeon).", "Together these used 2.8 vCPU-minutes."]}}